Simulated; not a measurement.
{"formula": "BaAg2U2S7", "space_group": "I4/mmm", "property": "electric field gradients and quadrupole couplings", "method": {"name": "r²SCAN+rVV10", "program": "dft", "known_error": "In our tests on 74 crystals, none a known magnet or with a U, 83 quadrupole couplings lay typically 10% from the measured ones, but small ones can be far off, and in four salts with nearly degenerate d orbitals Fe's Mössbauer splittings were mostly 1.6 to 3 times too large."}, "notes": ["The gradients are for atoms at rest. Vzz is the tensor's principal value of largest size. A coupling is the size of eQVzz/h, for the isotope's tabulated quadrupole moment Q (Stone, IAEA, INDC(NDS)-0833, 2021). A site's number counts its element's sites in the structure's order.", "Spin–orbit coupling is left out, which can move the gradients at and beside U. In our tests it moved some heavy elements' by next to nothing, and Bi's in Bi₂Se₃ by over half.", "The gradients are those of the magnetic state, whose order, uneven filling of the orbitals or slight distortion can give a site a gradient or an asymmetry that the structure's symmetry forbids. Where it makes a site's atoms differ, the largest is given. An NQR line leaves out the hyperfine field of that order, which would split it.", "The remaining notes are on the crystal's structure and ground state.", "A partly filled 5f shell has several states in r²SCAN, and a calculation can end in one that is up to 0.1 eV per atom above the lowest, with another gap and another ranking of the magnetic orders. An order of the 5f electrons can distort a crystal far more here than it really does: in our tests it strained a cubic one by 3.5%.", "The ground state's moments on uranium are the spins alone, without the orbital moments that spin–orbit coupling brings. The real moments on uranium, and their order, may be quite different, or they may vanish.", "r²SCAN puts the filled 5f levels of uranium too high and the empty ones too low, which can close a gap.", "r²SCAN+rVV10 can give a metal moments that are too large, or that the real one lacks, and can choose the wrong order."], "caution": "Some of these results are doubtful; see the notes after them.", "structure": {"cell": {"a": 5.267, "c": 20.339}, "sites": [["Ag", "4d", 0, 0.5, 0.25], ["Ba", "2a", 0, 0, 0], ["U", "4e", 0, 0, 0.3725], ["S", "2b", 0, 0, 0.5], ["S", "4e", 0, 0, 0.2482], ["S", "8g", 0, 0.5, 0.1117]], "relaxed_in": "r²SCAN+rVV10", "starting_structure": "a calculated one from the Alexandria database"}, "values": {"sites": {"Ag": {"Vzz_1e21_V_per_m2": 4.45, "asymmetry": 0.0}, "Ba": {"Vzz_1e21_V_per_m2": -1.59, "asymmetry": 0.0, "isotope": "137Ba", "quadrupole_coupling_size_MHz": 9.09, "highest_NQR_line_MHz": 4.54}, "U": {"Vzz_1e21_V_per_m2": null}, "S1": {"Vzz_1e21_V_per_m2": 0.75, "asymmetry": 0.0, "Vzz_axis": "along c (towards a neighbouring U)", "isotope": "33S", "quadrupole_coupling_size_MHz": 1.26, "highest_NQR_line_MHz": 0.63}, "S2": {"Vzz_1e21_V_per_m2": -8.47, "asymmetry": 0.0, "Vzz_axis": "along c (towards a neighbouring U)", "isotope": "33S", "quadrupole_coupling_size_MHz": 14.2, "highest_NQR_line_MHz": 7.1}, "S3": {"Vzz_1e21_V_per_m2": 2.59, "asymmetry": 0.2, "Vzz_axis": "along c (towards a neighbouring Ag)", "isotope": "33S", "quadrupole_coupling_size_MHz": 4.35, "highest_NQR_line_MHz": 2.19}}}, "ground_state": {"method": "r²SCAN+rVV10", "program": "dft", "energy_above_hull_meV_per_atom": 25, "magnetic_order": "antiferromagnetic"}, "notes_on_the_results": {"notes": ["In 10²¹ V/m², Vzz comes out as −13.3 (asymmetry 0.00) at U. That isn't given as a value, since the f shell may be partly filled, and this calculation can't be relied on for which of its orbitals are filled.", "By Löwdin's projections, S1's p orbital along the axis of Vzz holds 1.40 electrons, and the two across it 1.55 each on average; S2's p orbital along the axis of Vzz holds 1.57 electrons, and the two across it 1.52 each on average; S3's p orbital along the axis of Vzz holds 1.54 electrons, and the two across it 1.52 each on average. These counts move charge from anions to cations, so they compare only between sites with like neighbours, and to about 0.03 electron. In our tests an imbalance of under 0.2 electron followed the gradient poorly.", "At Ag and Ba, a coarser mesh of k-points may change the gradient by up to a quarter, or by 0.04 × 10²¹ V/m² where it is small.", "The remaining notes are on the crystal's structure and ground state.", "The crystal's relaxation moved far from the starting structure.", "The crystal's relaxation began in space group Immm with 12 atoms in the primitive cell, and ended within 0.03 Å of the higher symmetry of space group I4/mmm.", "The ground state's bands, in r²SCAN+rVV10, touch or overlap only slightly, and that functional can close a real gap.", "Spin–orbit coupling takes the ground state's density of states at the Fermi level from 0.14 to 0.20 per eV per atom."]}, "run_times": {"this_property": ["r²SCAN+rVV10 single point with electric field gradients, 2 runs (24 atoms, spin-polarised): 77 s (160 k-points) and 3.9 min (324 k-points) on 16 vCPUs.", "r²SCAN+rVV10 single point (24 atoms, 200 k-points, spin-polarised): 74 s on 16 vCPUs (AMD EPYC).", "Together these used 1.7 vCPU-hours."]}}